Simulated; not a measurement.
{"formula": "Cs2AuH", "space_group": "Cmcm", "property": "effective masses", "method": {"name": "r²SCAN+rVV10 without spin–orbit coupling or phonons, as the bare bands' conductivity masses, averaged over each edge's carriers at 300 K", "program": "The DFT code and BoltzTraP2 26.3.1", "known_error": "In our tests against HSE06 with spin–orbit coupling, r²SCAN's mean masses were 8% off for the electrons of 12 semiconductors and 13% off for the holes of nine, which were mostly too light."}, "notes": ["A carrier's mass is the harmonic mean over directions.", "The distance to the next band is the least at one k-point, among the states within 0.1 eV of the edge.", "Coordinates of k are in the reciprocal axes of the conventional cell."], "caution": "The crystal's structure or ground state is in some doubt; see the notes after the results.", "structure": {"cell": {"a": 4.774, "b": 25.404, "c": 4.745}, "sites": [["Cs", "4c", 0, 0.0729, 0.25], ["Cs", "4c", 0, 0.3131, 0.25], ["Au", "4c", 0, 0.4668, 0.25], ["H", "4c", 0, 0.1932, 0.25]], "relaxed_in": "r²SCAN+rVV10", "starting_structure": "a calculated one from the Alexandria database"}, "values": {"electron_mass_mₑ": 0.64, "electron_masses_by_direction_mₑ": {"along c": 0.42, "along a": 0.51, "along b": 2.6}, "electron_density_of_states_mass_mₑ": 1.0, "effective_density_of_conduction_states_at_300_K_per_cm3": 2.5e+19, "conduction_bottom_at": "near k = (0.51, 0, 0)", "distance_to_the_next_conduction_band_eV": 0.79, "hole_mass_mₑ": 0.42, "hole_masses_by_direction_mₑ": {"along c": 0.27, "along a": 0.3, "along b": 30}, "hole_density_of_states_mass_mₑ": 0.85, "effective_density_of_valence_states_at_300_K_per_cm3": 2e+19, "valence_top_at": "near k = (0.51, 0, 0)", "distance_to_the_next_valence_band_eV": 1.65}, "ground_state": {"method": "r²SCAN+rVV10", "program": "dft", "energy_above_hull_meV_per_atom": 27, "magnetic_order": "none"}, "notes_on_the_results": {"notes": ["The remaining notes are on the crystal's structure and ground state.", "At its size, the gap in r²SCAN+rVV10 is typically 20 to 40% too narrow, by our tests, and can be under half the real one."]}, "run_times": {"this_property": ["r²SCAN+rVV10 single point with band energies, 2 runs (8 atoms, 80 k-points): 5 s (bands at 2 k-points) and 9 s (bands at 50 k-points) on 4 vCPUs (AMD EPYC).", "r²SCAN+rVV10 single point with band energies, 5 runs (8 atoms, 80 k-points): from 8 s (bands at 320 k-points) to 13 s (bands at 212 k-points) on 16 vCPUs (AMD EPYC), summing to 52 s.", "BoltzTraP2, band interpolation and Boltzmann transport (8 atoms, 2 bands, 614 irreducible k-points): 18 s on 4 vCPUs (Intel Xeon).", "Together these used 16 vCPU-minutes."]}}